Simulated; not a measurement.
{"formula": "YbTe", "space_group": "Fm-3m", "property": "the electronic and static permittivities, Born charges and optical vibrations at Γ", "method": {"name": "the dielectric response, starting from the crystal as relaxed in HSE06", "program": "our DFT code", "run_in": "HSE06", "as_run": ["Our DFT code calculated the response to a field and the vibrations at Γ by perturbation theory in HSE06, for the relaxed crystal."], "by_quantity": ["birefringence: HSE06, of the electrons alone, at long wavelengths; in size", "refractive index: HSE06, of the electrons alone, at long wavelengths"], "in_general": "Perturbation theory gives the electronic permittivity and, except in most magnets, the Born charges. Where it can't take the ground state's functional, another stands in. Harmonic vibrations give the ions' part. Against measurements, r²SCAN's electronic permittivity was typically 5% off (HSE06's 2%), at worst 31% high or 66% low, and the top frequency 3%. Across 120 crystals, r²SCAN's static permittivity was typically 4% off below 20, and 21% above. Our DFT code gives the electrons' response and force constants. A repeat uses VASP. Our own scripts take slopes where runs give only forces or Berry phases, impose symmetry and sum rules, find the modes, and apply Gonze and Lee's formulas."}, "notes": ["Our DFT code calculated the response to a field and the vibrations at Γ by perturbation theory in HSE06, for the relaxed crystal."], "structure": {"cell": {"a": 6.4}, "sites": [["Yb", "4a", 0, 0, 0], ["Te", "4b", 0.5, 0.5, 0.5]], "relaxed_in": "HSE06", "starting_structure": "a measured one from the Crystallography Open Database"}, "values": {"electronic_permittivity": 6.77, "static_permittivity": 12.4, "refractive_index": 2.602, "birefringence": 0, "lowest_optical_vibration_at_Γ_in_cm⁻¹": 103, "highest_vibration_at_Γ_without_the_longitudinal_shift_in_cm⁻¹": 103, "highest_vibration_at_Γ_with_the_longitudinal_shift_in_cm⁻¹": 139}, "notes_on_the_results": {"notes": ["Electronic permittivity ε∞, with the ions held: 6.77. Well below the gap and above the vibrations, the mean gives a refractive index of 2.602.", "Born charges in e, as means over directions: Yb +2.42, Te −2.42.", "Static permittivity, with the ions free and the cell held: 12.4. The ions' part comes from the vibration at 103 cm⁻¹, whose kinetic energy is 58% Te and 42% Yb.", "Optical vibrations at Γ, without the longitudinal shift, in cm⁻¹: 103* (×3). Those marked * are infrared-active. With the field that a long polar wave brings, the highest frequency in any direction is 139 cm⁻¹."]}, "run_times": {"this_calculation": ["Our DFT code, HSE06 DFPT Γ-point phonons with their ground state (2 atoms, 8×8×8 k-mesh): 57 s on 32 vCPUs (AMD EPYC).", "Our DFT code, HSE06 single point (2 atoms, 5×5×5 k-mesh): 21 s on 16 vCPUs (Intel Xeon).", "Our DFT code, HSE06 DFPT permittivity and Born charges with their ground state (2 atoms, 5×5×5 k-mesh, 6×6×6 k-mesh for the field's response in a reduced basis, 3×3×3 k-mesh for the exact exchange in that response): 2.4 min on 16 vCPUs (Intel Xeon).", "Together these used 74 vCPU-minutes."]}}